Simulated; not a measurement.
{"formula": "YBi2O4Se", "space_group": "P4/mmm", "property": "orbital make-up of the electronic states", "method": {"name": "r²SCAN, with Löwdin's projections of the states", "program": "our DFT code", "known_error": "In our tests on 61 crystals, our DFT code and VASP agreed within 0.05 eV on a centre and 1 point on a share nine times in ten, but another choice of orbitals often changes a share by 10 to 60% of itself, and typically moves a centre by 0.1 eV, or by 0.3 for an early metal's d and 0.7 for a metal's p."}, "notes": ["Our DFT code projects the states on free atoms' orbitals, made orthogonal by Löwdin's method, and our own script averages over energy, so counts and shares are approximate.", "A shell's centre is the mean energy of the middle 80% of its filled states, over all its element's atoms, and its marks are the means around their 10% and 90% points. Its count includes its share of the bonds, so a formally empty shell has one too.", "What a shell has below the lowest energy that is counted, as in the 2s bands of N, O and F, is left out, so its count can be short.", "Energies are from the Fermi level, and states are counted down to −12 eV, or −17 for Bi 6s. A shell may have gaps between its marks, so its centre is a mean and needn't be a level. Weight in a distant band can pull a mark far out, and the centre too.", "Densities of states are of both spins, and are converged to about 5%, except beside narrow peaks and in dips. Those at the Fermi level are averaged over about 0.1 eV, so beside a steep edge they take in its tail.", "The rest of the states lies in shells that aren't named, such as most elements' outer s, or in no orbital, as between the atoms. Most metals' empty p shells aren't projected on, so their neighbours' counts and shares take in part of that weight.", "The d shell of Y is wide enough to take in part of the neighbours' states, so its weight in the filled states and at the Fermi level can be too high.", "These states are calculated without spin–orbit coupling, which would split Bi 6p and Se 4p.", "The remaining notes are on the crystal's structure and ground state.", "Without a U, r²SCAN can turn an insulating oxide or halide with moments into a metal.", "r²SCAN can give a metal moments that are too large, or that the real one lacks, and can choose the wrong order."], "caution": "The crystal's structure or ground state is in some doubt; see the notes after the results.", "values": {"filled_shells": {"Y 4d": {"electrons_per_atom": 1.1, "centre_eV": -3.28, "lower_mark_eV": -5.1, "upper_mark_eV": -1.4}, "Bi 6s": {"electrons_per_atom": 1.7, "centre_eV": -8.65, "lower_mark_eV": -10.4, "upper_mark_eV": -1.5}, "Bi 6p": {"electrons_per_atom": 1.5, "centre_eV": -3.69, "lower_mark_eV": -5.4, "upper_mark_eV": -1.5}, "O 2p": {"electrons_per_atom": 5.0, "centre_eV": -2.7, "lower_mark_eV": -5.2, "upper_mark_eV": -1.1}, "Se 4p": {"electrons_per_atom": 4.6, "centre_eV": -1.11, "lower_mark_eV": -3.5, "upper_mark_eV": -0.3}}, "states_at_the_fermi_level_per_eV_per_atom": 0.2, "mean_states_per_eV_per_atom_in_ranges_from_the_fermi_level": {"−1.5 to 0 eV": 0.73, "−0.3 to 0 eV": 0.35, "0 to 0.3 eV": 0.17, "0 to 1.5 eV": 0.083}, "shares_at_the_fermi_level_percent": {"Se 4p": 59, "O 2p": 24, "Bi 6s": 10, "Bi 6p": 4, "Y 4d": 1, "the rest": 2}, "states_at_the_fermi_level_per_eV_per_atom_of_its_element": {"Y 4d": 0.012, "Bi 6s": 0.076, "Bi 6p": 0.034, "O 2p": 0.096, "Se 4p": 0.95}}, "structure": {"cell": {"a": 3.843, "c": 9.245}, "sites": [["Y", "1a", 0, 0, 0], ["Bi", "2h", 0.5, 0.5, 0.2715], ["O", "4i", 0, 0.5, 0.1493], ["Se", "1b", 0, 0, 0.5]], "relaxed_in": "r²SCAN", "starting_structure": "a calculated one from the Alexandria database"}, "ground_state": {"method": "r²SCAN", "program": "our DFT code", "energy_above_hull_meV_per_atom": 45, "magnetic_order": "antiferromagnetic", "kind_of_order_is_decided_in_this_method": false}, "notes_on_the_results": {"notes": ["Within 1.5 eV of the Fermi level the density of states, per eV and atom and averaged over about 0.1 eV, is highest (1.50) at −1.25 eV. It stays above half of that from −2.28 to −1.07 eV, which reaches beyond those 1.5 eV. Within 1.5 eV of the Fermi level it is lowest (0.000) at +1.35 eV.", "The remaining notes are on the crystal's structure and ground state.", "The magnetic order is undecided, since the lowest states are too close to rank with confidence."]}, "run_times": {"this_property": ["Our DFT code, r²SCAN single point with density of states (16 atoms, 243 k-points, 1,156-point k-mesh for the density of states, spin-polarised): 54 s on 16 vCPUs (AMD EPYC)."]}}